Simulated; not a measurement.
{"film": "amorphous In–Ga–Zn oxide (In:Ga:Zn = 1:2:1)", "defect": "an oxygen vacancy", "method": "Plane-wave PAW DFT in VASP 6.6.1, with the potentials In_d, Ga_d_GW, Zn, O and H, at 450 eV, in a periodic amorphous cell of about 72 metal atoms, made self-consistent at the one k-point (¼, ¼, ¼). Each run begins with a rough one in PBEsol, which in a charged cell gives a BRMIX warning, as it starts from neutral atoms. Every run is a single point at a structure that r²SCAN relaxed in our DFT code, in a cell that a learned potential had quenched. A defect's structure is a minimum from a search about one site. It needn't be the lowest there, nor its charge the stable one. The cell has one defect for about 100 O, and a uniform background cancels any charge. Its O are matched to the perfect film's by the least movement, which also names any vacant site, and a distance from the defect is from the nearest of that site and its H. The O K edge is the absorption of X-rays by one O's 1s electron, in the dipole approximation, as the mean of three polarisations. The cell is made self-consistent, without spin, with a whole 1s electron or half of one taken from that O and from the cell, in the meta-GGA r²SCAN or LAK. With that density held, the empty levels are found at four special k-points. A line's energy is its level, plus the cost in total energy of the whole hole in the same functional, plus one constant for each method, which puts crystalline ZnO's highest peak at 537.6 eV, the median of seven published spectra, which span 1.1 eV. Lines are Gaussians, 1 eV wide at half height, and there are no vibrations or excitations of a second electron. Everything is for 528 to 548 eV. The edge is where the cross-section first reaches 0.25 Mb, the mean energy is weighted by it, and a peak is a maximum that stands out by 3% of the highest. An initial-state shift is the depth of r²SCAN's 1s level with no hole, less the mean in the perfect cell. For that, the levels of the half of the atoms that lie furthest from the defect are aligned with the perfect cell's. The O is the hydroxyl's, or at a vacancy the one within 4 Å whose level the vacancy changes most, up or down. It's compared with the O at the same site of the perfect film. A film's spectrum would be the mean over all its O. In, Ga and Zn count as bonded to O within 2.65, 2.35 and 2.5 Å, and to H within 2.45, 2.2 and 2.25, and H to O within 1.3.", "film's_making": "The film is modelled by 8 cubic, periodic and stoichiometric cells of 171 atoms, with no surface and no hydrogen of their own. A learned potential cooled each from a melt, at 10 K/ps from 1,900 to 700 K, at no pressure. r²SCAN relaxed the cells to zero pressure, though a cube keeps a shear stress of about 1 GPa, and aged them: it put a vacancy (neutral, and +2) or a proton at each O, or a hydride beside each metal atom, relaxed, undid that and relaxed again, and kept any form that was over 0.04 eV lower with no O–O or metal–metal bond. A wider search can still find lower ones. A sputtered or ALD film isn't made so, and its structure may differ.", "known_errors": "At three sites in r²SCAN with a whole hole, a 3×3×3 mesh in place of the four k-points changed the cross-section by 1% on average, and moved the edge and peaks by at most 0.1 eV, though a faint peak can come or go. No larger cell was tried, and no second code has repeated a spectrum.", "lab_check": "Six measured peaks of crystalline β-Ga₂O₃, In₂O₃ and Mg(OH)₂ were compared with our nearest ones. On the scale that we had fixed beforehand, from the highest peaks of ZnO and MgO, r²SCAN's with a whole hole were 1.0 eV off on average, or 30% of the peaks' spacing, which misses our bar of 15%. That matched different peaks of MgO, so after seeing the spectra we set the scale here on ZnO alone. On it the miss is 0.5 eV (15%) with a whole hole in either functional, which is no fresh test. Half a hole does as well on the oxides, but gives no separate first peak in the hydroxide. The heights weren't checked, and we found no measured spectrum of a film like these or of a defect.", "series": "O K edges: oxygen vacancies in amorphous In–Ga–Zn oxide (In:Ga:Zn = 1:2:1)", "cell": {"name": "cell 7, site 89", "atoms_with_no_defect": "In18 Ga36 Zn18 O99", "side_Å": 12.81, "film's_density_g/cm³": 5.66}, "charge": "0", "metals_about_the_vacant_site_in_the_perfect_film": "In2Ga", "atoms_within_4_Å_of_the_defect_or_described_below,_by_their_numbers_in_this_cell,_xyz_in_Å": "the vacant site: 0.00 0.00 0.00; Zn 54: 0.02 -1.23 0.92; Ga 28: 1.60 0.64 0.37; In 12: -1.79 0.84 1.03; In 16: -0.09 -1.29 -2.04; O 91: -1.97 -1.45 0.97; O 164: 0.36 -2.63 -0.37; O 146: 2.10 1.90 -0.93; O 159: 1.41 2.06 1.66; O 89: -0.18 0.67 -3.01; O 74: -2.28 -1.21 -1.70; O 109: 2.07 -0.97 -2.11; O 169: -2.55 1.81 -0.70; O 130: 3.16 -0.34 0.77; O 95: 1.13 -2.27 2.17; O 167: -1.27 1.54 2.87; In 6: -1.68 2.09 -2.61; Ga 29: -2.92 -2.36 -0.39; Zn 64: 3.61 -1.24 -0.90", "O": "atom 89", "is": "the most changed O within 4 Å", "neighbours_(and_how_many_O_each_metal_has)": "Ga at 1.82 Å (4 O), In at 2.11 Å (5 O), In at 2.18 Å (5 O)", "from_the_defect_Å": 3.09, "in_the_perfect_film": "Ga at 1.80 Å (4 O), In at 2.09 Å (5 O), In at 2.25 Å (6 O)", "moved_from_there_Å": 0.04, "initial-state_shift_in_r²SCAN_eV": 0.11, "of_which_the_change_from_the_perfect_film_eV": 0.4, "absorption_in_the_perfect_film": {"cross-section_in_Mb_at_every_0.5_eV_from_528_eV": {"r²SCAN, whole hole": "0.00 0.00 0.00 0.00 0.00 0.01 0.05 0.14 0.31 0.59 0.89 0.88 0.77 0.70 0.72 0.88 1.04 1.04 0.96 0.87 0.74 0.63 0.59 0.58 0.54 0.44 0.37 0.34 0.33 0.30 0.28 0.30 0.31 0.29 0.27 0.25 0.24 0.24 0.29 0.34 0.37", "r²SCAN, half a hole": "0.00 0.00 0.00 0.00 0.01 0.03 0.07 0.15 0.29 0.50 0.69 0.77 0.75 0.69 0.73 0.91 1.10 1.23 1.27 1.16 0.99 0.90 0.86 0.83 0.71 0.58 0.49 0.46 0.41 0.35 0.37 0.40 0.37 0.34 0.31 0.28 0.27 0.31 0.35 0.38 0.38", "LAK, whole hole": "0.00 0.00 0.00 0.00 0.00 0.02 0.07 0.16 0.32 0.59 0.84 0.84 0.78 0.74 0.77 0.93 1.06 0.98 0.88 0.82 0.70 0.60 0.57 0.56 0.52 0.41 0.34 0.32 0.32 0.30 0.28 0.29 0.29 0.27 0.26 0.24 0.24 0.25 0.30 0.35 0.37"}, "peaks_in_eV_(and_Mb)": {"r²SCAN, whole hole": "533.2 (0.92), 536.2 (1.07), 543.8 (0.31)", "r²SCAN, half a hole": "533.6 (0.78), 536.9 (1.27), 543.4 (0.40)", "LAK, whole hole": "533.2 (0.87), 536.0 (1.06)"}, "edge_eV": {"r²SCAN, whole hole": 531.86, "r²SCAN, half a hole": 531.9, "LAK, whole hole": 531.81}, "mean_energy_eV": {"r²SCAN, whole hole": 538.08, "r²SCAN, half a hole": 538.45, "LAK, whole hole": 538.03}}, "absorption_with_the_defect": {"cross-section_in_Mb_at_every_0.5_eV_from_528_eV": {"r²SCAN, whole hole": "0.00 0.00 0.00 0.00 0.00 0.00 0.02 0.10 0.31 0.68 1.03 1.00 0.74 0.62 0.68 0.82 0.94 1.00 0.95 0.88 0.79 0.65 0.54 0.50 0.49 0.46 0.40 0.35 0.31 0.31 0.31 0.30 0.31 0.30 0.30 0.28 0.26 0.25 0.28 0.34 0.39", "r²SCAN, half a hole": "0.00 0.00 0.00 0.00 0.00 0.02 0.06 0.15 0.34 0.59 0.79 0.84 0.74 0.69 0.74 0.85 1.03 1.16 1.20 1.18 1.07 0.90 0.76 0.70 0.67 0.60 0.53 0.44 0.40 0.39 0.36 0.37 0.38 0.37 0.35 0.30 0.28 0.29 0.35 0.39 0.42", "LAK, whole hole": "0.00 0.00 0.00 0.00 0.00 0.00 0.03 0.11 0.33 0.72 1.02 0.94 0.71 0.65 0.72 0.86 0.97 0.96 0.86 0.81 0.75 0.61 0.52 0.49 0.49 0.44 0.38 0.34 0.30 0.30 0.30 0.29 0.29 0.29 0.28 0.27 0.25 0.25 0.29 0.35 0.39"}, "peaks_in_eV_(and_Mb)": {"r²SCAN, whole hole": "533.2 (1.07), 536.5 (1.00)", "r²SCAN, half a hole": "533.4 (0.84), 537.0 (1.20)", "LAK, whole hole": "533.1 (1.04), 536.2 (0.99)"}, "edge_eV": {"r²SCAN, whole hole": 531.89, "r²SCAN, half a hole": 531.8, "LAK, whole hole": 531.86}, "mean_energy_eV": {"r²SCAN, whole hole": 538.11, "r²SCAN, half a hole": 538.43, "LAK, whole hole": 538.06}}, "change_from_the_perfect_film_eV": {"edge": {"r²SCAN, whole hole": 0.04, "r²SCAN, half a hole": -0.1, "LAK, whole hole": 0.05}, "mean energy": {"r²SCAN, whole hole": 0.03, "r²SCAN, half a hole": -0.02, "LAK, whole hole": 0.03}}, "run_times": ["r²SCAN ground state, with core levels and field gradients, in VASP, 2 runs (170 to 171 atoms): 662 to 909 s each on 16 vCPUs (AMD EPYC, Intel Xeon).", "r²SCAN single point with a core hole, and its absorption at that density, in VASP, 2 runs (170 to 171 atoms): 1,843 to 2,176 s each on 16 vCPUs (AMD EPYC, Intel Xeon).", "r²SCAN single point with half a core hole, and its absorption at that density, in VASP, 2 runs (170 to 171 atoms): 1,980 to 2,167 s each on 16 vCPUs (Intel Xeon).", "LAK single point with a core hole, and its absorption at that density, in VASP, 2 runs (170 to 171 atoms): 1,988 to 5,372 s each on 16 vCPUs (AMD EPYC, Intel Xeon).", "LAK ground state, with core levels and field gradients, in VASP, 2 runs (170 to 171 atoms): 570 to 1,073 s each on 16 vCPUs (AMD EPYC, Intel Xeon)."]}